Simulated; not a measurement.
{"formula": "SrCrO3", "space_group": "P4/mmm", "property": "Bader charges", "method": {"name": "r²SCAN+U (U = 1 eV on Cr), with Bader's analysis of the density", "program": "our DFT code", "known_error": "In our tests on over 100 crystals, our DFT code's and VASP's mean charges of an element differed by 0.01 e in the median, and by about 0.3 e at most, in perchlorates, where our DFT code's match a calculation with all the electrons."}, "notes": ["Sites are numbered by element in the order of the structure's list, and are given only where an element's atoms differ by 0.05 e or more.", "A Bader charge is not an oxidation state: in a salt it's usually smaller, and in an alloy it also counts how the atoms share the space.", "Our own script averages the atoms' charges, and gives any maximum of the density on a bond between two like atoms of a non-metal or metalloid to those atoms.", "Electrons between the atoms, as in an electride, count as an atom's unless the density has a maximum there.", "The remaining notes are on the crystal's structure and ground state.", "r²SCAN+U can choose the wrong magnetic order, or give one to a crystal that really has none.", "With a U, an order of the d orbitals can distort a crystal far more than it really does."], "caution": "The crystal's structure or ground state is in some doubt; see the notes after the results.", "values": {"mean_charges_e": {"Sr": 1.63, "Cr": 2.07, "O": -1.23}, "charges_of_unlike_sites_e": {"O1": -1.28, "O2": -1.21}, "mean_basin_volumes_Å3": {"Sr": 14.7, "Cr": 6.6, "O": 11.4}}, "structure": {"cell": {"a": 3.786, "c": 3.883}, "sites": [["Sr", "1a", 0, 0, 0], ["Cr", "1d", 0.5, 0.5, 0.5], ["O", "1c", 0.5, 0.5, 0], ["O", "2e", 0, 0.5, 0.5]], "relaxed_in": "r²SCAN+U (U = 1 eV on Cr)", "starting_structure": "a calculated one from the Materials Project"}, "ground_state": {"method": "r²SCAN+U", "program": "our DFT code", "energy_above_hull_meV_per_atom": 46, "magnetic_order": "antiferromagnetic", "kind_of_order_is_decided_in_this_method": false}, "notes_on_the_results": {"notes": ["The remaining notes are on the crystal's structure and ground state.", "The crystal's structure is within 0.1 Å of space group Pm-3m.", "The crystal's relaxation began in space group Pm-3m with 5 atoms in the primitive cell, and didn't keep that symmetry.", "Another structure of this formula, one built by analogy with a form of SrMoO₃, in space group P4/mmm, which starts out like the crystal and relaxes to a lower minimum, lies 14 meV per atom below the crystal.", "The Cr ions lie on a symmetry axis and, by a rough count from the net moment, may have their d level partly filled. Uniform strains that split it led to no clearly lower state, but no run started from a Jahn–Teller distortion that alternates from ion to ion. So r²SCAN+U could have missed a gap that needs such a distortion, or an order of the orbitals or charges.", "The crystal comes out as a metal with its U, which suits insulators: a U favours moments, and an order of charges or orbitals that would open a gap can be missed."]}, "run_times": {"this_property": ["Our DFT code, r²SCAN+U single point with Bader charges (10 atoms, 810 k-points, spin-polarised): 54 s on 4 vCPUs (Intel Xeon)."]}}